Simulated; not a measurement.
{"material": "amorphous SiO₂/largely crystalline HfO₂ with an oxide layer of 50% Ce and 50% Y", "family": "dipole layers between amorphous silica and largely crystalline hafnia", "design": {"dopant": "Y", "codopant": "Ce", "share": 50}, "added_cations_1e14_per_cm2": {"Ce": 3.63, "Y": 3.63}, "method": "Learned potentials made this structure. NEP89 quenched the two films, and PET-MAD relaxed them, and then, with every mass set to 25 u, melted the middle of the stack at 5000 K, held it at 3200 K for 4.5 ps, cooled it to 1400 K in 9 ps and then to 100 K, and relaxed it. r²SCAN at 500 eV (PAW, Γ point, dipole correction) then relaxed it for up to 12 steps, towards 0.12 eV/Å. Atoms tagged 0 stayed where the potentials put them, and those tagged 2 moved as one body. The undoped stacks' and crystalline oxides' values were calculated beforehand in the DFT code, with the same PAW files. A threshold shift is the vacuum step of a blank, which is the same stack with a layer of HfO₂, less this stack's.", "check_against_measurements": "This method missed its check: for six elements, differences between mean shifts were 0.32 V off, where 0.25 was allowed and predicting no change gives 0.44. That supports a large change's direction, and not its size. The other quantities are unchecked. No measured shift was compared for Ce. Measured with Y alone, in other stacks: −0.14 V for 0.1 nm of its oxide, and −0.22 V for 0.7 nm (Zheng et al., IEEE Transactions on Electron Devices, 2022).", "limits": "There is no silicon channel, gate metal or fixed charge, and the layer was put at the interface by hand. The potentials have no explicit long-range electrostatics. PET-MAD's energies favour large dipoles more than r²SCAN's do, so it probably exaggerates differences between layers. The slab's free faces can set its gap. The melt's height is fixed by an assumed volume for each oxide, which the added thickness mostly repeats.", "note": "This is one small glass. Its step scatters from glass to glass by 0.6 to 1.2 V, depending on the layer, so only the mean of many is a prediction. A state's shares are as the DFT code divides it among the atoms, and another division would give other shares.", "zero_of_the_shifts": "The blank only adds HfO₂ to HfO₂, which should shift nothing, yet its vacuum step lies 0.26 ± 0.05 V from that of the stack with no layer, for an unknown cause. So the zero of these shifts is unsure by about that much, and those from the blank were mostly more negative than the measured ones.", "threshold_shift_of_all_cells_V": {"mean": -0.413, "standard_error": 0.062, "cells": 125, "mean_from_the_stack_with_no_layer": -0.145}, "r2SCAN": {"vacuum_step_hafnia_less_silica_eV": -1.533, "slab_gap_eV": 1.776, "highest_filled_state_shares": {"O": 0.95, "Si": 0.0, "Hf": 0.04, "Ce": 0.0, "Y": 0.0}, "lowest_empty_state_shares": {"O": 0.03, "Si": 0.0, "Hf": 0.0, "Ce": 0.96, "Y": 0.0}, "threshold_shift_V": -0.325, "largest_force_left_eV_per_angstrom": 0.382, "dopants": {"Ce": {"effective_coordination_number": 4.74, "oxygen_bond_angstrom": 2.23, "share_of_its_oxygens_on_Si": 0.06, "share_of_its_oxygens_on_Hf": 0.67}, "Y": {"effective_coordination_number": 5.36, "oxygen_bond_angstrom": 2.27, "share_of_its_oxygens_on_Si": 0.38, "share_of_its_oxygens_on_Hf": 0.38}}, "Si_O_Si_bridges": 45, "oxygens_on_one_Si": 6, "O_O_bonds": 0}, "structure_from_the_learned_potentials": {"cell_angstrom": [10.5, 10.5, 30.0], "elements": "O O Si O Si O O O O O Si Si O O O O O O O Si O O Si O O O O O Si O O O O Si O Si O Si O O Si O O O Si O O O Si O Si Si Si Si Si O O O O O O O O O Si Si Si Si O Si O Si Hf O O O Hf Hf O O O O O O Hf Hf O O O O O O O O O O O O O O O Hf Hf O O Hf Hf O O Hf Hf O O O Hf O O Hf Hf Hf O Hf O O O O O Hf O O Hf Hf O Hf O O O O Hf Hf O O Hf Hf Ce Y Y Ce Ce O O O O O O Y O O Ce O O O O Y O O", "tags": "0001001101111000001110110011010100000101011001001011111111001111100000001122122121212221211112212222221121111222212211221121211222112111121211121111111111111111111111", "positions_angstrom": [[3.497, 2.172, 6.592], [4.709, 10.22, 8.919], [0.591, 2.062, 8.954], [7.445, 2.575, 9.677], [2.102, 1.363, 6.602], [1.678, 7.81, 5.494], [0.766, 2.014, 10.548], [2.952, 3.334, 11.04], [9.574, 1.588, 8.61], [8.594, 0.51, 10.844], [6.828, 4.007, 10.085], [9.249, 5.221, 11.779], [5.535, 3.924, 11.053], [1.025, 2.388, 5.937], [9.637, 4.157, 6.685], [4.038, 8.484, 6.146], [7.383, 0.137, 8.561], [5.687, 0.768, 6.752], [4.853, 8.084, 10.994], [4.061, 4.383, 11.56], [10.171, 5.932, 10.618], [10.448, 8.305, 9.227], [4.542, 1.007, 9.873], [7.922, 4.751, 11.002], [1.365, 6.654, 7.875], [8.922, 6.267, 8.306], [8.264, 7.706, 10.554], [2.329, 7.826, 10.145], [2.509, 8.99, 6.252], [8.071, 6.591, 17.02], [2.26, 10.498, 5.727], [3.062, 0.841, 10.428], [4.19, 7.248, 8.523], [8.236, 1.189, 9.429], [9.948, 6.637, 5.96], [6.011, 10.142, 7.894], [7.526, 5.428, 6.265], [3.831, 7.214, 10.108], [5.747, 3.474, 6.667], [4.861, 9.847, 12.932], [4.978, 2.168, 7.207], [8.86, 6.461, 12.795], [2.178, 1.469, 12.797], [4.911, 2.234, 8.85], [9.001, 5.64, 6.814], [6.729, 8.003, 12.8], [5.216, 6.1, 6.627], [1.629, 1.094, 8.151], [9.762, 2.798, 13.76], [0.963, 3.523, 8.314], [5.12, 8.288, 12.583], [9.452, 7.05, 9.629], [5.652, 0.725, 12.706], [2.209, 1.912, 11.288], [8.22, 7.84, 12.19], [3.767, 5.758, 10.776], [8.251, 9.51, 15.682], [9.715, 1.26, 13.143], [6.573, 4.87, 8.72], [2.074, 9.091, 7.805], [9.063, 9.171, 12.638], [5.566, 1.101, 11.136], [7.237, 0.498, 13.131], [1.496, 9.129, 16.114], [8.703, 0.242, 12.416], [6.244, 4.941, 7.113], [4.938, 7.596, 7.155], [1.471, 7.997, 8.8], [6.199, 8.6, 7.427], [1.042, 6.544, 6.276], [1.518, 5.007, 5.992], [0.704, 3.779, 6.712], [9.888, 9.228, 20.414], [4.588, 5.384, 20.85], [6.399, 6.75, 22.69], [9.899, 4.227, 22.501], [6.296, 4.209, 20.361], [8.148, 5.635, 22.983], [8.144, 9.514, 24.436], [8.128, 8.184, 20.486], [6.398, 4.226, 22.499], [8.15, 5.418, 20.791], [2.898, 6.749, 22.692], [10.043, 2.716, 18.804], [4.648, 5.636, 22.982], [1.147, 0.387, 22.968], [8.151, 7.075, 24.503], [9.998, 5.471, 18.947], [9.897, 1.506, 22.682], [6.128, 2.961, 16.711], [8.216, 0.188, 20.816], [0.657, 2.873, 14.62], [2.87, 5.565, 18.854], [4.646, 9.515, 24.44], [4.648, 7.074, 24.506], [4.485, 7.228, 16.85], [6.395, 9.478, 22.487], [4.646, 4.261, 24.452], [9.898, 6.752, 22.681], [4.646, 1.819, 24.497], [9.898, 9.481, 22.485], [6.399, 8.224, 24.073], [4.62, 6.812, 18.881], [2.832, 0.183, 18.805], [2.898, 9.476, 22.486], [8.193, 6.733, 19.047], [9.899, 4.045, 20.361], [1.158, 8.123, 20.712], [1.202, 2.891, 20.688], [1.147, 5.635, 22.981], [9.898, 8.223, 24.068], [1.149, 4.261, 24.453], [1.147, 1.818, 24.499], [3.317, 4.018, 16.087], [2.898, 8.224, 24.073], [2.897, 1.502, 22.681], [9.815, 4.698, 16.294], [4.249, 2.825, 17.442], [9.898, 2.968, 24.08], [6.397, 2.968, 24.079], [1.17, 0.136, 20.843], [1.192, 1.409, 19.213], [8.146, 4.261, 24.455], [8.529, 1.3, 16.981], [2.896, 4.225, 22.497], [4.65, 0.077, 20.891], [4.684, 8.137, 20.38], [4.646, 0.386, 22.967], [1.143, 7.074, 24.503], [6.397, 1.502, 22.684], [8.246, 1.334, 18.99], [2.883, 4.093, 20.286], [8.147, 1.819, 24.501], [2.993, 9.393, 20.383], [2.404, 2.97, 18.504], [2.778, 8.085, 18.696], [6.284, 5.9, 15.14], [1.146, 9.514, 24.439], [1.16, 6.793, 19.266], [8.147, 0.389, 22.967], [6.348, 5.483, 18.819], [6.463, 8.05, 18.57], [6.359, 9.472, 20.254], [2.898, 2.968, 24.077], [0.677, 3.462, 16.774], [7.636, 4.519, 16.036], [6.862, 1.058, 15.569], [3.356, 9.6, 16.826], [10.075, 10.056, 16.606], [4.737, 3.171, 19.522], [8.37, 2.946, 14.601], [7.905, 2.983, 20.11], [10.008, 7.981, 18.685], [9.952, 0.104, 18.91], [1.182, 5.407, 20.826], [3.159, 2.476, 14.334], [3.904, 4.402, 13.188], [0.908, 1.226, 17.058], [6.662, 7.942, 16.161], [4.231, 7.443, 13.585], [5.207, 1.758, 13.844], [3.734, 1.329, 16.289], [5.49, 9.756, 16.046], [4.201, 5.824, 14.939], [6.552, 0.339, 18.797], [9.867, 3.979, 12.606]]}, "structure_after_r2SCAN": {"cell_angstrom": [10.5, 10.5, 30.0], "elements": "O O Si O Si O O O O O Si Si O O O O O O O Si O O Si O O O O O Si O O O O Si O Si O Si O O Si O O O Si O O O Si O Si Si Si Si Si O O O O O O O O O Si Si Si Si O Si O Si Hf O O O Hf Hf O O O O O O Hf Hf O O O O O O O O O O O O O O O Hf Hf O O Hf Hf O O Hf Hf O O O Hf O O Hf Hf Hf O Hf O O O O O Hf O O Hf Hf O Hf O O O O Hf Hf O O Hf Hf Ce Y Y Ce Ce O O O O O O Y O O Ce O O O O Y O O", "tags": "0001001101111000001110110011010100000101011001001011111111001111100000001122122121212221211112212222221121111222212211221121211222112111121211121111111111111111111111", "positions_angstrom": [[3.497, 2.172, 6.592], [4.709, 10.22, 8.919], [0.591, 2.062, 8.954], [7.472, 2.587, 9.668], [2.102, 1.363, 6.602], [1.678, 7.81, 5.494], [0.816, 2.046, 10.548], [2.972, 3.387, 11.278], [9.574, 1.588, 8.61], [8.637, 0.526, 10.84], [6.854, 4.013, 10.074], [9.266, 5.29, 11.733], [5.554, 3.902, 11.02], [1.025, 2.388, 5.937], [9.637, 4.157, 6.685], [4.038, 8.484, 6.146], [7.383, 0.137, 8.561], [5.687, 0.768, 6.752], [4.836, 8.16, 10.982], [4.143, 4.46, 11.578], [10.182, 5.994, 10.584], [10.448, 8.305, 9.227], [4.571, 1.009, 9.87], [7.938, 4.767, 10.997], [1.365, 6.654, 7.875], [8.922, 6.267, 8.306], [8.244, 7.756, 10.51], [2.326, 7.833, 10.147], [2.509, 8.99, 6.252], [8.514, 7.054, 16.769], [2.26, 10.498, 5.727], [3.129, 0.913, 10.526], [4.19, 7.248, 8.523], [8.236, 1.189, 9.429], [9.948, 6.637, 5.96], [6.011, 10.142, 7.894], [7.526, 5.428, 6.265], [3.837, 7.254, 10.102], [5.747, 3.474, 6.667], [4.849, 9.966, 12.915], [4.978, 2.168, 7.207], [8.847, 6.526, 12.742], [2.123, 1.528, 12.892], [4.911, 2.234, 8.85], [9.001, 5.64, 6.814], [6.738, 8.148, 12.744], [5.216, 6.1, 6.627], [1.629, 1.094, 8.151], [9.693, 2.97, 13.666], [0.963, 3.523, 8.314], [5.116, 8.406, 12.558], [9.437, 7.082, 9.602], [5.707, 0.799, 12.634], [2.214, 1.946, 11.371], [8.222, 7.909, 12.137], [3.816, 5.788, 10.741], [8.613, 10.214, 15.595], [9.673, 1.359, 13.162], [6.573, 4.87, 8.72], [2.074, 9.091, 7.805], [9.093, 9.213, 12.634], [5.691, 1.048, 11.042], [7.257, 0.542, 13.112], [1.793, 9.865, 15.833], [8.712, 0.283, 12.416], [6.244, 4.941, 7.113], [4.938, 7.596, 7.155], [1.471, 7.997, 8.8], [6.199, 8.6, 7.427], [1.042, 6.544, 6.276], [1.518, 5.007, 5.992], [0.704, 3.779, 6.712], [10.31, 9.838, 20.08], [5.03, 6.025, 20.524], [6.835, 7.4, 22.37], [10.335, 4.877, 22.18], [6.679, 4.742, 20.054], [8.585, 6.285, 22.662], [8.58, 10.164, 24.116], [8.508, 8.822, 20.214], [6.835, 4.876, 22.179], [8.638, 6.028, 20.443], [3.334, 7.4, 22.372], [10.439, 3.26, 18.547], [5.084, 6.286, 22.662], [1.583, 1.038, 22.648], [8.588, 7.725, 24.182], [10.603, 5.881, 18.48], [10.334, 2.157, 22.362], [6.231, 3.5, 16.55], [8.656, 0.819, 20.479], [0.459, 2.85, 14.7], [3.301, 6.172, 18.574], [5.082, 10.165, 24.12], [5.084, 7.724, 24.186], [4.895, 7.622, 16.614], [6.832, 10.128, 22.167], [5.083, 4.911, 24.132], [10.335, 7.403, 22.36], [5.082, 2.469, 24.177], [10.335, 10.131, 22.165], [6.835, 8.875, 23.753], [5.074, 7.334, 18.638], [3.341, 0.911, 18.487], [3.334, 10.126, 22.166], [8.603, 7.334, 18.786], [10.336, 4.642, 20.049], [1.628, 8.77, 20.407], [1.581, 3.491, 20.453], [1.583, 6.285, 22.661], [10.335, 8.873, 23.748], [1.585, 4.912, 24.133], [1.584, 2.469, 24.179], [3.441, 4.243, 15.92], [3.334, 8.874, 23.753], [3.333, 2.152, 22.361], [10.102, 5.181, 15.664], [4.44, 3.05, 17.334], [10.334, 3.619, 23.76], [6.834, 3.618, 23.759], [1.579, 0.744, 20.52], [1.582, 2.004, 18.931], [8.583, 4.911, 24.135], [8.852, 2.175, 16.67], [3.332, 4.876, 22.177], [5.105, 0.714, 20.568], [5.106, 8.783, 20.033], [5.082, 1.036, 22.647], [1.579, 7.724, 24.183], [6.834, 2.152, 22.364], [8.686, 1.912, 18.669], [3.275, 4.709, 20.03], [8.584, 2.469, 24.181], [3.435, 10.059, 20.05], [2.731, 3.645, 18.328], [3.189, 8.717, 18.376], [6.666, 6.287, 14.975], [1.583, 10.164, 24.119], [1.608, 7.397, 18.998], [8.584, 1.039, 22.647], [6.757, 5.989, 18.506], [6.915, 8.57, 18.276], [6.786, 10.08, 19.926], [3.334, 3.618, 23.757], [0.968, 4.217, 16.6], [7.922, 4.902, 15.918], [6.967, 1.532, 15.487], [3.712, 9.934, 16.449], [10.477, 11.209, 15.869], [5.084, 3.7, 19.346], [8.239, 3.247, 14.319], [8.296, 3.577, 19.759], [10.378, 8.411, 18.566], [10.378, 0.649, 18.475], [1.586, 6.04, 20.537], [3.322, 2.698, 14.204], [4.125, 4.606, 13.194], [1.455, 2.006, 16.81], [7.138, 8.376, 15.882], [4.237, 7.57, 13.572], [5.288, 1.975, 13.615], [4.219, 1.607, 16.012], [5.824, 10.066, 15.749], [4.589, 6.004, 14.933], [6.982, 0.908, 18.393], [10.009, 4.079, 12.503]]}, "run_times": ["melt and quench of 2 cells with the learned potential PET-MAD, 64 runs (166 atoms): 2,122 to 6,489 s each on 4 vCPUs (AMD EPYC, Intel Xeon).", "r²SCAN relaxation, 128 runs (166 atoms): 437 to 18,633 s each on 16 vCPUs (AMD EPYC, Intel Xeon).", "HSE06 single point, 4 runs (166 atoms): 492 to 839 s each on 16 vCPUs (AMD EPYC)."]}